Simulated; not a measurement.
{"formula": "Fe2CoGe", "space_group": "F-43m", "property": "a calculation that gave no result", "of": {"calculation": "a search for hops corrected by DFT", "settings": {"ion": "Fe", "by": "interstitial", "directions": 1}}, "method": {"name": "a search for hops corrected by DFT, for the crystal as relaxed in r²SCAN", "program": "UPET 0.3.1, and the DFT code"}, "notes": ["The remaining notes are on the crystal's structure and ground state.", "r²SCAN puts the magnetic metals Cr, Fe and Co too low in energy beside many of their compounds, so one that has been made can seem unstable, most of all where that element is among its competing phases.", "r²SCAN can give a metal moments that are too large, or that the real one lacks, and can choose the wrong order."], "structure": {"cell": {"a": 5.692}, "sites": [["Fe", "4a", 0, 0, 0], ["Fe", "4c", 0.25, 0.25, 0.25], ["Co", "4b", 0.5, 0.5, 0.5], ["Ge", "4d", 0.75, 0.75, 0.75]], "relaxed_in": "r²SCAN", "starting_structure": "a calculated one from the Materials Cloud three-dimensional crystals database, as copied in the data set Massive Atomic Diversity"}, "ground_state": {"method": "r²SCAN", "program": "dft", "energy_above_hull_meV_per_atom": 47, "magnetic_order": "ferromagnetic"}, "notes_on_the_results": {"notes": ["No barrier is given for interstitial Fe, since a calculation of the supercell couldn't be completed. The search ran in the learned potential PET-OMat, in a supercell of 64 atoms that repeats every 9.9 Å, with the crystal's lattice held. The interstitial is neutral, since the crystal is a metal. As the potential relaxes it in this supercell, without DFT, the interstitial can rest in several forms. Form A is a pair of Fe atoms 1.98 Å apart that share one Fe2 site. Form B, which is 0.15 eV higher, is a pair of Fe atoms 1.94 Å apart that share one Fe1 site. In r²SCAN, form A is the lowest, and form B is 0.52 eV higher. The potential's own energies, on structures that it relaxed and DFT didn't, give 0.37 eV in this supercell. DFT has no energy for the saddle that limits the path, so none of its figures counts as a value. For such a defect a potential can be much farther from DFT than for a simple ion in a salt. In the supercell the potential has 0.37 eV for the saddle that limits its own easiest path, and on the same structures, with no atom moved, a second potential, MACE-MPA-0, has 0.33 eV."]}, "run_times": {"this_calculation": ["The learned potential PET-OMat, relaxations and nudged elastic bands for an interstitial's hops, then single points of the smaller cell in MACE-MPA-0 (65 atoms, at least 3 paths, minima and saddles relaxed again with 257 atoms): 5.3 min on 16 vCPUs (AMD EPYC).", "The learned potential PET-OMat, finite-difference Hessian to precondition DFT's steps, 3 runs (65 atoms): 28 to 31 s each on 4 vCPUs (Intel Xeon), summing to 88 s.", "r²SCAN single point, 4 runs (65 atoms, 5×5×5 k-mesh, spin-polarised): 6.7 to 9.0 min each on 16 vCPUs (AMD EPYC), summing to 32 min.", "r²SCAN single point, with its SCF unconverged (65 atoms, 5×5×5 k-mesh, spin-polarised): 3.2 h on 32 vCPUs (AMD EPYC).", "r²SCAN single point, out of memory (65 atoms, 5×5×5 k-mesh, spin-polarised): 4 s on 32 vCPUs (AMD EPYC).", "r²SCAN single point, unfinished (65 atoms, 5×5×5 k-mesh, spin-polarised): 6.3 h on 32 vCPUs (AMD EPYC).", "Together these used 311 vCPU-hours."]}}